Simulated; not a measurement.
{"formula": "C20H25NO5", "space_group": "P1", "property": "Bader charges", "method": {"name": "r²SCAN+rVV10, with Bader's analysis of the density", "program": "our DFT code", "known_error": "In our tests on over 100 crystals, our DFT code's and VASP's mean charges of an element differed by 0.01 e in the median, and by about 0.3 e at most, in perchlorates, where our DFT code's match a calculation with all the electrons."}, "notes": ["Sites are numbered by element in the order of the structure's list, and are given only where an element's atoms differ by 0.05 e or more.", "A Bader charge is not an oxidation state: in a salt it's usually smaller, and in an alloy it also counts how the atoms share the space.", "Our own script averages the atoms' charges, and gives any maximum of the density on a bond between two like atoms of a non-metal or metalloid to those atoms.", "The remaining notes are on the crystal's structure and ground state.", "In a crystal of molecules, the gap in r²SCAN+rVV10 was typically 35 to 45% narrower than by G₀W₀ in our tests."], "values": {"mean_charges_e": {"C": 0.29, "H": 0.03, "O": -1.11, "N": -1.08}, "charges_of_unlike_sites_e": {"C1": 0.34, "C2": 0.36, "C3": 0.02, "C4": 0.46, "C5": 0.04, "C6": 0.36, "C7": 0.42, "C8": 0.45, "C9": 1.08, "C10": 0.44, "C11": -0.02, "C12": -0.03, "C13": -0.01, "C14": 0.47, "C15": 0.47, "C16": -0.02, "C17": -0.04, "C18": 0.56, "C19": -0.03, "C20": 0.45, "H1": 0.0, "H2": 0.04, "H3": 0.0, "H4": -0.02, "H5": -0.01, "H6": 0.04, "H7": 0.02, "H8": 0.05, "H9": 0.04, "H10": 0.04, "H11": 0.01, "H12": 0.02, "H13": 0.07, "H14": 0.03, "H15": 0.06, "H16": 0.03, "H17": 0.04, "H18": 0.05, "H19": 0.04, "H20": 0.08, "H21": 0.06, "H22": 0.03, "H23": 0.05, "H24": 0.02, "H25": 0.06, "O1": -1.13, "O2": -1.02, "O3": -1.11, "O4": -1.13, "O5": -1.16}, "mean_basin_volumes_Å3": {"C": 8.1, "H": 6.7, "O": 13.8, "N": 11.4}}, "structure": {"cell": {"a": 7.358, "b": 7.659, "c": 8.344, "alpha": 83.65, "beta": 70.01, "gamma": 71.46}, "sites": [["C", "1a", 0, 0, 0], ["C", "1a", 0.0025, 0.6872, 0.995], ["C", "1a", 0.0537, 0.5005, 0.0792], ["C", "1a", 0.205, 0.2848, 0.618], ["C", "1a", 0.2776, 0.4297, 0.0672], ["C", "1a", 0.2883, 0.7509, 0.0297], ["C", "1a", 0.3255, 0.2412, 0.1579], ["C", "1a", 0.3384, 0.5751, 0.1305], ["C", "1a", 0.3865, 0.2527, 0.3184], ["C", "1a", 0.4262, 0.4369, 0.3238], ["C", "1a", 0.4186, 0.7189, 0.8367], ["C", "1a", 0.4271, 0.3895, 0.8921], ["C", "1a", 0.4966, 0.5203, 0.7802], ["C", "1a", 0.5326, 0.2047, 0.8796], ["C", "1a", 0.5505, 0.9344, 0.3525], ["C", "1a", 0.5491, 0.4917, 0.1496], ["C", "1a", 0.6608, 0.4514, 0.6344], ["C", "1a", 0.6916, 0.1336, 0.7313], ["C", "1a", 0.75, 0.2618, 0.6075], ["C", "1a", 0.9439, 0.8791, 0.5696], ["H", "1a", 0.0182, 0.4003, 0.0204], ["H", "1a", 0.0731, 0.9278, 0.5561], ["H", "1a", 0.0539, 0.092, 0.0508], ["H", "1a", 0.0539, 1.0095, 0.8597], ["H", "1a", 0.0723, 0.6736, 0.855], ["H", "1a", 0.0755, 0.249, 0.7088], ["H", "1a", 0.1799, 0.4324, 0.6283], ["H", "1a", 0.1929, 0.1913, 0.2031], ["H", "1a", 0.3435, 0.2081, 0.6466], ["H", "1a", 0.3261, 0.8575, 0.0774], ["H", "1a", 0.3283, 0.8066, 0.7609], ["H", "1a", 0.4754, 0.9117, 0.4876], ["H", "1a", 0.4699, 0.4442, 0.4344], ["H", "1a", 0.4679, 0.904, 0.2777], ["H", "1a", 0.5488, 0.77, 0.8108], ["H", "1a", 0.6135, 0.5982, 0.16], ["H", "1a", 0.6616, 0.384, 0.0618], ["H", "1a", 0.7063, 0.8438, 0.313], ["H", "1a", 0.7263, 0.5449, 0.5423], ["H", "1a", 0.8763, 0.2143, 0.4926], ["H", "1a", 0.8348, 0.0472, 0.0435], ["H", "1a", 0.8393, 0.7444, 0.0189], ["H", "1a", 0.8974, 0.9187, 0.4562], ["H", "1a", 0.9628, 0.51, 0.2148], ["H", "1a", 0.9868, 0.7302, 0.5818], ["O", "1a", 0.2138, 0.2386, 0.4543], ["O", "1a", 0.2477, 0.587, 0.3165], ["O", "1a", 0.4793, 0.1101, 0.0289], ["O", "1a", 0.5643, 0.1175, 0.3242], ["O", "1a", 0.7805, 0.9489, 0.7216], ["N", "1a", 0.0684, 0.8148, 0.0627]], "relaxed_in": "r²SCAN+rVV10", "starting_structure": "a measured one from the Crystallography Open Database"}, "ground_state": {"method": "r²SCAN+rVV10", "program": "our DFT code", "energy_above_hull_meV_per_atom": 233, "magnetic_order": "none"}, "notes_on_the_results": {"notes": ["The basins leave out 2% of the cell, where the density is under 0.001 electrons per bohr³."]}, "run_times": {"this_property": ["Our DFT code, r²SCAN+rVV10 single point with Bader charges (51 atoms, 100 k-points): 47 s on 16 vCPUs (AMD EPYC)."]}}